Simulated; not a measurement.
{"formula": "Np2ONS", "space_group": "P3m1", "property": "magnetic ground state among collinear orders", "method": {"name": "r²SCAN", "program": "dft", "known_error": "On compounds of Ce, Yb and the actinides in our tests, it told rightly whether a magnet has a net moment or is an antiferromagnet in 29 of 41, and gave moments to 30 of 43 that have no magnetic order."}, "notes": ["The moments are spins alone, and a site's is that within a sphere whose radius is about 0.4 of its atom's shortest bond.", "A label such as Np1 counts that element's sites, in the structure's order.", "The values with spin–orbit coupling rest on a further run, with no atom moved and the spins started along c. All the others leave it out. A small change in an actinide's spin doesn't show that the coupling matters little.", "A partly filled 5f shell has several states in r²SCAN, and a calculation can end in one that is up to 0.1 eV per atom above the lowest, with another gap and another ranking of the magnetic orders.", "The moments on neptunium are the spins alone, without the orbital moment, which opposes the spin and is usually as large or larger. The real moments on neptunium, and their order, may be quite different, or they may vanish.", "The fillings of the 5f orbitals in these states weren't compared, so some of the difference between them may not be a coupling of the spins.", "r²SCAN puts the filled 5f levels of neptunium too high and the empty ones too low, so the real gap may be much wider than r²SCAN's.", "The ground state's two gaps alone don't show whether spin–orbit coupling has inverted the bands.", "With spin–orbit coupling a gap in r²SCAN is usually too narrow, unless the bands are inverted, so it needn't be nearer the real one than the gap without."], "caution": "Some of these results are doubtful; see the notes after them.", "values": {"magnetic_order": "ferromagnetic", "kind_of_order_is_decided_in_this_method": true, "net_moment_μB_per_formula_unit": 7.0, "magnetisation_T": 0.93, "site_moments_μB": {"Np1": 2.78, "Np2": 3.15, "N": -0.19, "S": -0.06}, "with_spin_orbit": {"sizes_of_spin_moments_μB": {"Np": {"from": 2.63, "to": 2.99}, "N": 0.17}, "net_spin_moment_μB_per_formula_unit": 6.71}, "without_it_on_the_same_k_points": {"sizes_of_spin_moments_μB": {"Np": {"from": 2.78, "to": 3.15}, "N": 0.19}, "net_spin_moment_μB_per_formula_unit": 7.0}, "list_of_orders": [{"order": "parallel spins", "energy_meV_per_magnetic_atom": 0}, {"order": "spins opposed in none of the Np1–Np2 pairs at 3.64 Å, all at 4.41 Å and all at 5.88 Å", "energy_meV_per_magnetic_atom": 29}, {"order": "spins opposed in 1/6 of the Np1–Np2 pairs at 3.64 Å, 1/3 at 4.41 Å and 1/3 at 5.88 Å", "energy_meV_per_magnetic_atom": 49}, {"order": "spins opposed in half of the Np1–Np2 pairs at 3.64 Å, half at 4.41 Å and half at 5.88 Å", "energy_meV_per_magnetic_atom": 51}]}, "structure": {"cell": {"a": 3.894, "c": 6.658}, "sites": [["Np", "1a", 0, 0, 0], ["Np", "1b", "1/3", "2/3", 0.4307], ["O", "1a", 0, 0, 0.343], ["N", "1b", "1/3", "2/3", 0.0849], ["S", "1c", "2/3", "1/3", 0.7095]], "relaxed_in": "r²SCAN", "starting_structure": "a guess, made by putting other elements into another crystal's structure, and relaxing or resizing it with learned potentials"}, "ground_state": {"method": "r²SCAN", "program": "dft", "energy_above_hull_meV_per_atom": 0}, "notes_on_the_results": {"notes": ["By their coarse meshes of k-points, the list's energies can be several meV off.", "The pairs that S bridges at over 140° are Np–S–Np at 5.88 Å (179°).", "This is the lowest state found from ten collinear starts. The list's distances and energies, per Np, are from rougher runs with fewer k-points, on the structure relaxed from parallel spins. The list leaves out further states, from +54 up."]}}